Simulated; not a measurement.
{"formula": "Sc2Fe3Si", "space_group": "P6_3/mmc", "property": "orbital make-up of the electronic states", "method": {"name": "r²SCAN, with Löwdin's projections of the states", "program": "our DFT code", "known_error": "In our tests on 61 crystals, our DFT code and VASP agreed within 0.05 eV on a centre and 1 point on a share nine times in ten, but another choice of orbitals often changes a share by 10 to 60% of itself, and typically moves a centre by 0.1 eV, or by 0.3 for an early metal's d and 0.7 for a metal's p."}, "notes": ["Our DFT code projects the states on free atoms' orbitals, made orthogonal by Löwdin's method, and our own script averages over energy, so counts and shares are approximate.", "A shell's centre is the mean energy of the middle 80% of its filled states, over all its element's atoms, and its marks are the means around their 10% and 90% points. Its count includes its share of the bonds, so a formally empty shell has one too.", "Energies are from the Fermi level, and states are counted down to −12 eV, or −17 for Sc 3d and Si 3p. A shell may have gaps between its marks, so its centre is a mean and needn't be a level. Weight in a distant band can pull a mark far out, and the centre too.", "Densities of states are of both spins, and are converged to about 5%, except beside narrow peaks and in dips. Those at the Fermi level are averaged over about 0.1 eV, so beside a steep edge they take in its tail.", "The rest of the states lies in shells that aren't named, such as most elements' outer s, or in no orbital, as between the atoms. Most metals' empty p shells aren't projected on, so their neighbours' counts and shares take in part of that weight.", "The d shell of Sc is wide enough to take in part of the neighbours' states, so its weight in the filled states and at the Fermi level can be too high.", "The remaining notes are on the crystal's structure and ground state.", "r²SCAN can give a metal moments that are too large, or that the real one lacks, and can choose the wrong order."], "values": {"filled_shells": {"Sc 3d": {"electrons_per_atom": 2.0, "centre_eV": -1.82, "lower_mark_eV": -4.6, "upper_mark_eV": -0.5}, "Fe 3d": {"electrons_per_atom": 6.8, "centre_eV": -2.28, "lower_mark_eV": -3.9, "upper_mark_eV": -0.7}, "Si 3p": {"electrons_per_atom": 3.4, "centre_eV": -3.47, "lower_mark_eV": -5.6, "upper_mark_eV": -0.9}}, "states_at_the_fermi_level_per_eV_per_atom": 0.2, "mean_states_per_eV_per_atom_in_ranges_from_the_fermi_level": {"−1.5 to 0 eV": 1.06, "−0.3 to 0 eV": 0.31, "0 to 0.3 eV": 0.45, "0 to 1.5 eV": 0.67}, "shares_at_the_fermi_level_percent": {"Fe 3d": 59, "Sc 3d": 17, "Si 3p": 7, "the rest": 17}, "states_at_the_fermi_level_per_eV_per_atom_of_its_element": {"Sc 3d": 0.1, "Fe 3d": 0.24, "Si 3p": 0.079}}, "structure": {"cell": {"a": 4.994, "c": 8.052}, "sites": [["Sc", "4f", "1/3", "2/3", 0.0607], ["Fe", "6h", 0.8297, 0.6594, 0.25], ["Si", "2a", 0, 0, 0]], "relaxed_in": "r²SCAN", "starting_structure": "a calculated one from the Materials Project"}, "ground_state": {"method": "r²SCAN", "program": "our DFT code", "energy_above_hull_meV_per_atom": 0, "magnetic_order": "antiferromagnetic"}, "notes_on_the_results": {"notes": ["Within 1.5 eV of the Fermi level the density of states, per eV and atom and averaged over about 0.1 eV, is highest (1.54) at −0.60 eV. Within 1.5 eV of the Fermi level it is lowest (0.20) at −0.05 eV."]}, "run_times": {"this_property": ["Our DFT code, r²SCAN single point with density of states (12 atoms, 320 k-points, 1,800-point k-mesh for the density of states, spin-polarised): 36 s on 16 vCPUs (AMD EPYC)."]}}